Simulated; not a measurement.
{"formula": "YPS", "space_group": "Pnma", "property": "electronic permittivity and Born charges", "method": {"name": "HSE06 perturbation theory, with the ions held, on the structure from r²SCAN", "program": "dft", "known_error": "In our tests of HSE06 on 19 crystals without moments, the electronic permittivity was typically 2% from the measured one, and at worst 35% too low."}, "notes": ["The structure's stability wasn't tested in HSE06."], "caution": "Some of these results are doubtful; see the notes after them.", "values": {"electronic_permittivity": null, "refractive_index": null, "principal_refractive_indices": null, "birefringence": null, "reflectance_below_the_gap": null, "electronic_polarisability_Å3_per_formula_unit": null, "electronic_permittivity_tensor": null, "born_charges_e": null}, "structure": {"cell": {"a": 5.378, "b": 5.335, "c": 16.744}, "sites": [["Y", "4c", 0.0124, 0.25, 0.147], ["Y", "4c", 0.4855, 0.25, 0.8619], ["P", "8d", 0.2043, 0.5386, 0.9972], ["S", "4c", 0.0089, 0.25, 0.3162], ["S", "4c", 0.4867, 0.25, 0.6888]], "relaxed_in": "r²SCAN", "starting_structure": "a calculated one from the Materials Project"}, "ground_state": {"method": "r²SCAN", "program": "dft", "energy_above_hull_meV_per_atom": 0, "magnetic_order": "none"}, "notes_on_the_results": {"notes": ["The numbers that follow are only as calculated, and are too unsure to count as results. The response to a field didn't converge with the k-points of our usual mesh, and no finer one was run.", "Electronic permittivity ε∞, with the ions held: 9.48 along a, 10.82 along b and 8.68 along c, with a mean of 9.66. Well below the gap and above the vibrations, the mean gives a refractive index of 3.108, and the birefringence is 0.344.", "Born charges in e, as means over directions: Y1 +3.70 (principal values +3.18, +3.78 and +4.12), Y2 +3.65 (principal values +3.36, +3.52 and +4.06), P −1.11 (principal values −1.51, −1.23 and −0.60), S1 −2.63 (principal values −2.87, −2.70 and −2.32), S2 −2.49 (principal values −2.76, −2.48 and −2.24).", "Where the gap without exact exchange is narrow or closed, as it is here, HSE06's electronic permittivity can be far off.", "The remaining notes are on the crystal's structure and ground state.", "At its size, the gap in r²SCAN is typically 20 to 40% too narrow, by our tests, and can be under half the real one."]}, "run_times": {"this_property": ["HSE06 single point (24 atoms, 18 k-points): 35 s on 16 vCPUs (AMD EPYC).", "HSE06 DFPT permittivity and Born charges with their ground state (24 atoms, 18 k-points): 23 min on 32 vCPUs (AMD EPYC).", "Together these used 12 vCPU-hours."]}}